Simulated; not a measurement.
{"formula": "BaRhCu2", "space_group": "R3m", "property": "orbital make-up of the electronic states", "method": {"name": "r²SCAN, with Löwdin's projections of the states", "program": "our DFT code", "known_error": "In our tests on 61 crystals, our DFT code and VASP agreed within 0.05 eV on a centre and 1 point on a share nine times in ten, but another choice of orbitals often changes a share by 10 to 60% of itself, and typically moves a centre by 0.1 eV, or by 0.3 for an early metal's d and 0.7 for a metal's p."}, "notes": ["Our DFT code projects the states on free atoms' orbitals, made orthogonal by Löwdin's method, and our own script averages over energy, so counts and shares are approximate.", "A shell's centre is the mean energy of the middle 80% of its filled states, over all its element's atoms, and its marks are the means around their 10% and 90% points. Its count includes its share of the bonds, so a formally empty shell has one too.", "Energies are from the Fermi level, and states are counted down to −12 eV, or −17 for Ba 5p. A shell may have gaps between its marks, so its centre is a mean and needn't be a level. Weight in a distant band can pull a mark far out, and the centre too.", "Densities of states are of both spins, and are converged to about 5%, except beside narrow peaks and in dips. Those at the Fermi level are averaged over about 0.1 eV, so beside a steep edge they take in its tail.", "The rest of the states lies in shells that aren't named, such as most elements' outer s, or in no orbital, as between the atoms. Most metals' empty p shells aren't projected on, so their neighbours' counts and shares take in part of that weight.", "The empty d shell of Ba is projected on for the shares, and not for the counts.", "The d shell of Ba is wide enough to take in part of the neighbours' states, so its weight at the Fermi level can be too high.", "These states are calculated without spin–orbit coupling, which would split Ba 5p."], "values": {"filled_shells": {"Ba 5p": {"electrons_per_atom": 6.0, "centre_eV": -13.85, "lower_mark_eV": -14.1, "upper_mark_eV": -13.6}, "Rh 4d": {"electrons_per_atom": 8.8, "centre_eV": -2.05, "lower_mark_eV": -4.1, "upper_mark_eV": -0.7}, "Cu 3d": {"electrons_per_atom": 9.8, "centre_eV": -2.87, "lower_mark_eV": -4.0, "upper_mark_eV": -1.6}}, "states_at_the_fermi_level_per_eV_per_atom": 0.45, "mean_states_per_eV_per_atom_in_ranges_from_the_fermi_level": {"−1.5 to 0 eV": 1.05, "−0.3 to 0 eV": 0.5, "0 to 0.3 eV": 0.47, "0 to 1.5 eV": 0.55}, "shares_at_the_fermi_level_percent": {"Rh 4d": 39, "Cu 3d": 17, "Ba 5d": 15, "the rest": 29}, "states_at_the_fermi_level_per_eV_per_atom_of_its_element": {"Ba 5d": 0.27, "Rh 4d": 0.69, "Cu 3d": 0.15}}, "structure": {"cell": {"a": 4.318, "c": 16.189}, "sites": [["Ba", "3a", 0, 0, 0], ["Rh", "3a", 0, 0, 0.1816], ["Cu", "3a", 0, 0, 0.5025], ["Cu", "3a", 0, 0, 0.8173]], "relaxed_in": "r²SCAN", "starting_structure": "a calculated one from the Alexandria database"}, "ground_state": {"method": "r²SCAN", "program": "our DFT code", "energy_above_hull_meV_per_atom": 0, "magnetic_order": "none"}, "notes_on_the_results": {"notes": ["Within 1.5 eV of the Fermi level the density of states, per eV and atom and averaged over about 0.1 eV, is highest (2.43) at −1.45 eV. It stays above half of that from −1.73 to −0.98 eV, which reaches beyond those 1.5 eV. Within 1.5 eV of the Fermi level it is lowest (0.45) at the Fermi level."]}, "run_times": {"this_property": ["Our DFT code, r²SCAN single point with density of states, 2 runs (4 atoms, 10×10×10 k-mesh, 18×18×18 k-mesh for the density of states): 21 to 22 s each on 16 vCPUs (AMD EPYC).", "Of these, the runs added for the analysis of the shells (methods run: r²SCAN) used 5.6 vCPU-minutes.", "Of these, the runs added for the analysis of the Fermi level (methods run: r²SCAN) used 5.9 vCPU-minutes.", "A calculation may also rest on runs that weren't added for it."]}}